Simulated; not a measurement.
{"material": "amorphous Sb₂₄Si₁₃Te₆₃", "family": "selector and phase-change alloys", "design": {"base": "Te", "second": "Sb", "second_percent": 24, "third": "Si", "third_percent": 13, "fourth": null, "fourth_percent": 0}, "nominal_atomic_percent": {"Sb": 24.0, "Si": 13.0, "Te": 63.0}, "method": "One cell of this glass, which learned potentials quenched from the melt and DFT then relaxed. One cell's values scatter about the glass's. The melts were cooled under a load, which was chosen to bring six trial glasses near their measured densities. So fast a quench leaves more disorder than a real glass has, and the composition may really crystallise or unmix. VASP then calculated the cells in r²SCAN+rVV10 at one k-point, without spin. A cell counts as relaxed if no force is over 0.15 eV/Å. A learned potential proposes how the ions follow a strain or a field, and directions in which it slides are pinned. That can leave one cell's modulus a fifth too high. The moduli are Voigt's averages, an upper bound. Neighbours are counted within 0.4 Å of the sum of their covalent radii but not across four-membered rings, and their means are over the atoms. The mean bond length averages each kind of bond's median. The formation energy is from the elements' crystals and molecules, whose runs had their own cutoff and k-meshes, with no correction. The electrons' responses are plain r²SCAN's. The spectrum is of independent electrons on a finer mesh, with the empty bands raised by HSE06's shift. Tauc's line is fitted where α is 100,000 to 400,000 per cm. The index is at 1550 nm, from that spectrum alone. The index leaves out the defects' absorption, below the Tauc gap or under 0.25 eV in r²SCAN. A nearly gapless cell's index can be a fifth from the others'.", "check_against_measurements": {"summary": "Against measurements on chalcogenide films and glasses, this method's mean error, and its root-mean-square error in a change, were: density 3% low and 4% (32 cases, and 1 with no value); Young's modulus 14% low and 20% (32 cases); index 7% high and 11% (18 cases); dielectric constant κ 4% high and 24% (8 cases, and 2 with no value); Tauc gap 22% low and 29% (27 cases). Over amorphous materials of all sorts, they were 1% high and 2% for 50 bond lengths, and 1% high and 13% for 53 coordination numbers. Between like materials the Tauc gap did no better than predicting no change. There were too few cases to judge dielectric constant κ. No formation energy or thermal conductivity was compared.", "properties": {"density": {"bar": "met", "least_change_taken_as_resolved": "10%"}, "Young's modulus": {"bar": "missed, with an error in a change of 20%, against a bar of 13% and 44% for predicting no change", "least_change_taken_as_resolved": "22%"}, "refractive index": {"bar": "missed, with an error in a change of 11%, against a bar of 3.5% and 22% for predicting no change", "least_change_taken_as_resolved": "13%"}, "mean bond length": {"bar": "missed, with an error in a change of 2.7% among films, against a bar of 2% and 22% for predicting no change", "least_change_taken_as_resolved": "4%"}, "mean coordination number": {"bar": "missed, with an error in a change of 13% (15% among films), against a bar of 10% and 69% for predicting no change", "least_change_taken_as_resolved": "17%"}}, "failed": {"Tauc gap, between like materials": "an error in a change of 29%, against a bar of 9% and 24% for predicting no change"}}, "atoms_in_the_cell": {"Sb": 24, "Si": 13, "Te": 63}, "density_g_per_cm3": 5.221, "youngs_modulus_gpa": 17.755, "mean_coordination": 2.64, "mean_bond_length_angstrom": 2.746, "formation_energy_ev_per_atom": 0.003, "static_dielectric_constant": 25.253, "refractive_index": 3.787, "tauc_gap_ev": 1.045, "bulk_modulus_gpa": 13.692, "shear_modulus_gpa": 6.915, "electronic_dielectric_constant": 12.969, "hse06_gap_between_levels_at_gamma_ev": 1.031, "failures": [], "structure_from_the_learned_potential": {"cubic_cell_side_angstrom": 15.125, "positions_angstrom": {"Sb": [[0.852, 11.226, 12.913], [6.678, 13.971, 11.091], [14.799, 9.017, 4.844], [0.722, 2.32, 2.154], [13.764, 5.938, 11.261], [8.293, 2.235, 6.541], [2.182, 5.207, 9.254], [14.737, 11.331, 8.492], [12.407, 4.976, 2.88], [11.736, 0.565, 14.725], [6.126, 5.352, 7.486], [4.965, 8.984, 8.474], [6.487, 4.079, 11.578], [14.52, 13.672, 12.146], [1.706, 9.955, 1.059], [3.231, 12.543, 9.867], [5.639, 9.206, 1.794], [7.282, 7.919, 11.689], [11.457, 11.63, 14.21], [10.237, 7.899, 4.435], [2.846, 6.661, 5.157], [9.231, 5.438, 14.233], [1.423, 13.952, 3.848], [7.183, 2.629, 0.468]], "Si": [[4.548, 0.067, 1.238], [1.862, 4.389, 12.808], [2.81, 6.456, 0.972], [5.78, 13.346, 1.981], [11.868, 1.552, 6.743], [8.924, 12.052, 3.654], [4.705, 0.271, 4.835], [10.471, 14.171, 11.652], [11.825, 8.275, 13.067], [13.949, 4.406, 8.009], [7.498, 8.528, 9.175], [11.719, 11.619, 5.268], [6.651, 11.665, 9.885]], "Te": [[7.044, 4.219, 5.051], [9.047, 14.54, 9.593], [1.162, 9.906, 10.471], [9.265, 13.982, 13.83], [15.003, 6.652, 7.821], [0.276, 4.8, 3.498], [0.556, 7.362, 1.598], [6.411, 2.854, 8.979], [5.009, 6.382, 10.933], [14.817, 3.005, 12.6], [0.809, 13.84, 9.172], [6.328, 5.193, 14.717], [9.647, 9.146, 13.842], [13.664, 13.154, 5.852], [4.376, 5.854, 2.881], [9.534, 12.516, 6.072], [10.773, 2.405, 8.894], [3.756, 8.218, 14.576], [5.658, 11.569, 0.231], [3.291, 4.269, 6.704], [6.743, 15.034, 6.218], [14.708, 11.116, 2.954], [14.138, 0.429, 3.35], [13.817, 2.852, 0.213], [5.34, 0.922, 14.149], [4.512, 12.943, 4.151], [4.914, 1.918, 2.919], [13.894, 2.879, 6.002], [4.599, 15.024, 9.553], [3.253, 13.032, 12.724], [9.25, 2.636, 13.645], [12.254, 7.756, 2.42], [12.45, 14.528, 7.959], [11.799, 12.008, 11.383], [5.346, 7.885, 5.815], [13.681, 13.58, 14.958], [8.686, 6.941, 7.686], [8.146, 14.126, 2.408], [1.284, 6.756, 12.204], [7.336, 10.164, 4.033], [13.567, 9.671, 14.276], [12.343, 8.336, 10.601], [3.335, 9.784, 3.339], [12.425, 9.471, 6.404], [12.411, 5.928, 13.793], [1.513, 10.314, 6.691], [0.383, 2.994, 9.466], [8.887, 10.606, 9.448], [11.701, 5.01, 8.97], [8.274, 6.946, 2.635], [3.426, 3.182, 11.257], [2.412, 0.776, 5.709], [11.345, 5.487, 5.416], [9.455, 4.531, 2.065], [5.271, 10.288, 11.491], [2.802, 4.113, 15.118], [10.431, 1.38, 4.719], [2.134, 14.453, 1.112], [12.065, 1.012, 11.922], [11.249, 11.434, 2.785], [1.688, 0.216, 12.733], [8.981, 5.569, 11.274], [5.556, 11.601, 7.587]]}}, "structure_relaxed_by_dft": {"cubic_cell_side_angstrom": 15.33, "positions_angstrom": {"Sb": [[0.957, 11.622, 13.296], [6.988, 14.164, 11.097], [14.977, 9.132, 5.273], [0.825, 2.498, 2.316], [13.982, 5.874, 11.618], [8.496, 2.245, 6.412], [2.297, 5.169, 9.507], [15.037, 11.505, 8.9], [12.027, 4.906, 2.819], [11.774, 0.689, 14.774], [6.259, 5.331, 7.626], [5.036, 9.16, 8.609], [6.716, 4.263, 11.6], [14.839, 14.032, 12.39], [1.344, 9.659, 1.393], [3.4, 12.748, 10.085], [5.436, 9.103, 1.986], [7.366, 8.09, 11.791], [11.66, 11.888, 14.264], [10.449, 8.089, 4.386], [2.766, 6.671, 5.47], [9.231, 5.609, 14.453], [1.462, 14.226, 3.935], [7.174, 2.762, 0.364]], "Si": [[4.632, 15.301, 1.198], [1.993, 4.39, 13.046], [2.759, 6.24, 1.142], [5.714, 13.337, 1.93], [12.234, 1.794, 6.372], [8.937, 12.081, 3.664], [4.886, 0.077, 4.862], [10.712, 14.523, 11.642], [12.007, 8.417, 13.22], [14.274, 4.632, 8.162], [7.6, 8.711, 9.25], [11.844, 11.767, 5.248], [6.839, 11.869, 9.884]], "Te": [[7.027, 4.183, 5.096], [9.286, 14.791, 9.569], [1.284, 10.194, 10.902], [9.456, 14.338, 13.823], [0.022, 6.861, 8.059], [15.134, 4.947, 3.892], [0.335, 6.881, 1.531], [6.936, 2.883, 9.082], [5.173, 6.498, 10.74], [15.187, 2.928, 12.992], [0.873, 14.039, 9.429], [6.345, 5.331, 14.773], [9.797, 9.413, 13.735], [13.881, 13.233, 5.719], [4.105, 5.573, 3.185], [9.699, 12.84, 5.983], [11.163, 2.443, 8.634], [3.633, 8.111, 15.033], [5.386, 11.418, 0.346], [3.273, 4.246, 6.938], [6.961, 15.16, 6.241], [14.749, 10.995, 3.15], [14.451, 0.582, 3.482], [14.171, 3.042, 0.314], [5.53, 0.823, 14.328], [4.502, 12.989, 4.131], [5.231, 1.694, 2.938], [14.506, 3.041, 6.116], [4.802, 15.265, 9.743], [3.406, 13.27, 12.974], [9.261, 2.817, 13.771], [12.261, 7.678, 2.231], [12.853, 14.991, 7.606], [12.077, 12.364, 11.463], [5.319, 7.852, 6.017], [13.739, 13.945, 15.175], [8.703, 7.035, 7.762], [8.136, 14.023, 2.244], [1.29, 6.757, 12.508], [7.322, 10.221, 4.175], [13.706, 9.874, 14.447], [12.72, 8.312, 10.799], [3.106, 9.683, 3.566], [12.497, 9.667, 6.567], [12.495, 6.073, 14.077], [1.506, 10.556, 6.944], [0.34, 3.093, 9.668], [9.043, 10.784, 9.385], [11.932, 5.068, 9.006], [8.208, 7.339, 2.795], [3.548, 3.218, 11.43], [2.644, 0.683, 5.832], [11.262, 5.579, 5.427], [9.16, 4.74, 2.137], [5.459, 10.593, 11.585], [2.978, 3.983, 0.018], [10.764, 1.71, 4.382], [2.087, 14.957, 1.199], [12.213, 1.22, 11.987], [11.238, 11.381, 2.791], [1.848, 0.284, 13.004], [9.153, 5.826, 11.43], [5.573, 11.822, 7.674]]}}, "run_times": ["melt and quench on a learned NEP in LAMMPS, and an anneal on PET-MAD-S 1.6, 6 runs (100 atoms): 1,129 to 1,347 s each on 4 vCPUs (AMD EPYC).", "r²SCAN+rVV10 relaxation in VASP, 6 runs (100 atoms): 688 to 3,486 s each on 16 vCPUs (AMD EPYC, Intel Xeon).", "r²SCAN response to a field in VASP, 2 runs (100 atoms): 1,478 to 5,307 s each on 16 vCPUs (Intel Xeon).", "r²SCAN+rVV10 force constants in VASP, 2 runs (100 atoms): 516 to 671 s each on 16 vCPUs (Intel Xeon).", "r²SCAN+rVV10 elastic constants in VASP, 6 runs (100 atoms): 893 to 1,357 s each on 16 vCPUs (AMD EPYC, Intel Xeon).", "HSE06 levels in VASP, 4 runs (100 atoms): 194 to 293 s each on 16 vCPUs (AMD EPYC, Intel Xeon).", "r²SCAN optical spectrum in VASP, 4 runs (100 atoms): 605 to 1,374 s each on 16 vCPUs (AMD EPYC).", "r²SCAN response to a field in VASP, with no result, 2 runs: 8,704 to 9,411 s each on 16 vCPUs (AMD EPYC)."]}